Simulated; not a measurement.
{"formula": "Co2Ni5Pt4", "space_group": "C2/m", "property": "relaxed structure and formation energy", "method": {"name": "r²SCAN", "program": "dft", "known_error": "On magnetic metals in our tests, it missed measured formation enthalpies by 0.08 eV per atom and volumes by 2% on average. Its competing phases and elements may have used any of our builds. Put on one zero, their energies agreed within 0.13 meV per atom in nine of ten, but about one magnetic run in fifty ended in another state."}, "notes": ["A learned potential took the relaxation's first steps, and DFT finished it. No distortion of lower symmetry was looked for, except any that an order of spins or orbitals brings, so the crystal may be unstable against one.", "The values with spin–orbit coupling rest on a further run, with no atom moved and the spins started along c. All the others leave it out.", "The hull is built from a list of measured and predicted phases of these elements, in the same method. Most of those were relaxed by a learned potential and then loosely by DFT, which in a few left the potential's cell as it was.", "In our tests the cohesive energies of 22 transition metals missed by 0.4 eV per atom on average, and a compound carries its elements' errors in proportion.", "The states at the Fermi level are averaged over about 0.1 eV.", "A label such as Ni1 counts that element's sites, in the structure's order.", "The formation energy is relative to ferromagnetic fcc Co (lower in r²SCAN than its usual form), ferromagnetic fcc Ni and fcc Pt.", "Our list of phases has no other structure of this formula, so none was compared.", "r²SCAN puts the magnetic metals Cr, Fe and Co too low in energy beside many of their compounds, so one that has been made can seem unstable, most of all where that element is among its competing phases. In our tests, the formation energies of CoSb, Co₂P, Zr₂Co, HfCo₂, FeGe, FeSi and Cr₃Si lay about 0.1 to 0.2 eV per atom above measured ones, but those of Pt's alloys with Cr or Fe (CrPt₃, FePt, FePt₃ and Fe₃Pt) lay about as far below.", "r²SCAN can give a metal moments that are too large, or that the real one lacks, and can choose the wrong order."], "structure": {"cell": {"a": 16.233, "b": 2.648, "c": 6.539, "beta": 91.89}, "sites": [["Co", "4i", 0.0578, 0, 0.3732], ["Ni", "2a", 0, 0, 0], ["Ni", "4i", 0.3163, 0, 0.5467], ["Ni", "4i", 0.3755, 0, 0.8971], ["Pt", "4i", 0.2594, 0, 0.1812], ["Pt", "4i", 0.4256, 0, 0.2789]], "relaxed_in": "r²SCAN", "before_relaxation": {"source": "a calculated one from the Alexandria database", "space_group": "C2/m", "cell": {"a": 16.39, "b": 2.663, "c": 6.6, "beta": 91.52}, "sites": [["Co", "4i", 0.0582, 0, 0.3709], ["Ni", "2a", 0, 0, 0], ["Ni", "4i", 0.3155, 0, 0.5477], ["Ni", "4i", 0.3757, 0, 0.8997], ["Pt", "4i", 0.2614, 0, 0.1808], ["Pt", "4i", 0.4258, 0, 0.2823]]}}, "values": {"formation_energy_eV_per_atom": -0.019, "energy_above_hull_meV_per_atom": 99, "cohesive_energy_eV_per_atom": 5.06, "band_gap_eV": 0.0, "states_at_fermi_level_per_eV_per_atom": 0.9, "unenhanced_sommerfeld_coefficient_mJ_per_K2_per_mol_of_atoms": 2.12, "density_g_per_cm3": 14.09, "volume_Å3_per_atom": 12.77, "magnetic_order": "ferromagnetic", "kind_of_order_is_decided_in_this_method": true, "net_moment_μB_per_formula_unit": 9.48, "formation_energy_with_spin_orbit_eV_per_atom": -0.015, "band_gap_with_spin_orbit_eV": 0.0, "states_at_fermi_level_with_spin_orbit_per_eV_per_atom": 0.92, "dimensions_of_bonding": 3, "is_polar": false, "nearest_neighbours_Å": {"Ni–Ni": 2.46, "Co–Ni": 2.48, "Ni–Pt": 2.53}, "neighbours": {"Co": "5 Ni (4 at 2.48 and 1 at 2.59 Å), 3 Co (1 at 2.55 and 2 at 2.65 Å) and 4 Pt (2 at 2.58 and 2 at 2.64 Å) [anticuboctahedron]", "Ni1": "6 Ni (4 at 2.49 and 2 at 2.65 Å), 4 Pt at 2.59 Å and 2 Co at 2.59 Å [cuboctahedron]", "Ni2": "5 Ni (1 at 2.46, 2 at 2.58 and 2 at 2.65 Å), 2 Co at 2.48 Å and 4 Pt (2 at 2.53 and 2 at 2.56 Å)", "Ni3": "5 Ni (1 at 2.46, 2 at 2.49 and 2 at 2.65 Å), 2 Co at 2.48 Å and 4 Pt (3 at 2.60 and 1 at 2.69 Å)", "Pt1": "6 Ni at 2.53 to 2.69 Å and 5 Pt (2 at 2.65, 2 at 2.72 and 1 at 2.75 Å)", "Pt2": "4 Ni (1 at 2.53, 2 at 2.59 and 1 at 2.60 Å), 4 Co (2 at 2.58 and 2 at 2.64 Å) and 3 Pt (2 at 2.65 and 1 at 2.75 Å)"}, "lowest_mixture_of_other_formulas": [{"formula": "NiPt", "space_group": "P4/mmm", "share_of_atoms": 0.455, "formation_energy_eV_per_atom": -0.132, "structure_is_from": "the Materials Project"}, {"formula": "Co2NiPt", "space_group": "Cmcm", "share_of_atoms": 0.364, "formation_energy_eV_per_atom": -0.117, "structure_is_from": "our own calculations"}, {"formula": "Ni3Pt", "space_group": "Pm-3m", "share_of_atoms": 0.182, "formation_energy_eV_per_atom": -0.09, "structure_is_from": "the Materials Project"}], "energy_above_that_mixture_meV_per_atom": 99}, "run_times": {"relaxation_and_ground_state": ["The learned potential PET-OMat, first guess at the structure, which DFT may not use (11 atoms): 7 s on 4 vCPUs (AMD EPYC).", "r²SCAN single point, 2 runs (11 atoms): 23 s (80 k-points, spin-polarised) and 29 s (360 k-points, light settings) on 4 vCPUs (Intel Xeon).", "r²SCAN single point, 42 runs (spin-polarised): from 11 s (11 atoms, 360 k-points, light settings) to 3.5 min (22 atoms, 240 k-points, light settings) on 16 vCPUs, summing to 30 min.", "r²SCAN relaxation, 4 runs (spin-polarised): from 27 s (11 atoms, 270 k-points, 5 steps) to 78 s (22 atoms, 135 k-points, 7 steps) on 16 vCPUs (Intel Xeon), summing to 3.4 min.", "r²SCAN single point, with its SCF unconverged (22 atoms, 200 k-points, spin-polarised, light settings): 4.7 min on 16 vCPUs (Intel Xeon).", "r²SCAN single point (22 atoms, 200 k-points, spin-polarised, light settings): 12 min on 32 vCPUs (Intel Xeon).", "r²SCAN single point with band energies, 2 runs (11 atoms, 640 k-points, spin-polarised): 73 s (bands at 216 k-points) and 79 s (bands at 215 k-points) on 16 vCPUs (Intel Xeon).", "r²SCAN single point with density of states (11 atoms, 225 k-points, 1,800-point k-mesh for the density of states, spin-polarised): 27 s on 16 vCPUs (AMD EPYC).", "r²SCAN+SOC single point with density of states (11 atoms, 225 k-points, 1,800-point k-mesh for the density of states): 2.3 min on 16 vCPUs (AMD EPYC).", "Together these used 18 vCPU-hours."]}}